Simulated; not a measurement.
{"formula": "Y2Hf5Ir3", "space_group": "Cmc2_1", "property": "Bader charges", "method": {"name": "r²SCAN, with Bader's analysis of the density", "program": "our DFT code", "known_error": "In our tests on over 100 crystals, our DFT code's and VASP's mean charges of an element differed by 0.01 e in the median, and by about 0.3 e at most, in perchlorates, where our DFT code's match a calculation with all the electrons."}, "notes": ["Sites are numbered by element in the order of the structure's list, and are given only where an element's atoms differ by 0.05 e or more.", "A Bader charge is not an oxidation state: in a salt it's usually smaller, and in an alloy it also counts how the atoms share the space.", "Our own script averages the atoms' charges, and gives any maximum of the density on a bond between two like atoms of a non-metal or metalloid to those atoms.", "Electrons between the atoms, as in an electride, count as an atom's unless the density has a maximum there.", "The values leave out spin–orbit coupling."], "values": {"mean_charges_e": {"Y": 1.49, "Hf": 1.23, "Ir": -3.05}, "charges_of_unlike_sites_e": {"Y1": 1.59, "Y2": 1.39, "Hf1": 0.96, "Hf2": 1.38, "Hf3": 0.95, "Hf4": 1.51, "Hf5": 1.36, "Ir1": -3.05, "Ir2": -3.15, "Ir3": -2.95}, "mean_basin_volumes_Å3": {"Y": 16.3, "Hf": 17.0, "Ir": 32.5}}, "structure": {"cell": {"a": 4.526, "b": 27.245, "c": 6.967}, "sites": [["Y", "4a", 0, 0.0227, 0.0017], ["Y", "4a", 0, 0.3269, 0], ["Hf", "4a", 0, 0.0966, 0.6354], ["Hf", "4a", 0, 0.2042, 0.2072], ["Hf", "4a", 0, 0.2102, 0.789], ["Hf", "4a", 0, 0.3728, 0.4935], ["Hf", "4a", 0, 0.4462, 0.847], ["Ir", "4a", 0, 0.1044, 0.2466], ["Ir", "4a", 0, 0.2727, 0.4974], ["Ir", "4a", 0, 0.4507, 0.2279]], "relaxed_in": "r²SCAN", "starting_structure": "a calculated one from the Alexandria database"}, "ground_state": {"method": "r²SCAN", "program": "our DFT code", "energy_above_hull_meV_per_atom": 38, "magnetic_order": "none"}, "run_times": {"this_property": ["Our DFT code, r²SCAN single point with Bader charges (20 atoms, 288 k-points): 1.8 min on 16 vCPUs (Intel Xeon)."]}}